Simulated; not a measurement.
{"material": "amorphous SiO₂/largely crystalline HfO₂ with an oxide layer of 75% Mg and 25% Ba", "family": "dipole layers between amorphous silica and largely crystalline hafnia", "design": {"dopant": "Mg", "codopant": "Ba", "share": 25}, "added_cations_1e14_per_cm2": {"Ba": 1.81, "Mg": 5.44}, "method": "Learned potentials made this structure. NEP89 quenched the two films, and PET-MAD relaxed them, and then, with every mass set to 25 u, melted the middle of the stack at 5000 K, held it at 3200 K for 4.5 ps, cooled it to 1400 K in 9 ps and then to 100 K, and relaxed it. r²SCAN at 500 eV (PAW, Γ point, dipole correction) then relaxed it for up to 12 steps, towards 0.12 eV/Å. Atoms tagged 0 stayed where the potentials put them, and those tagged 2 moved as one body. The undoped stacks' and crystalline oxides' values were calculated beforehand in the DFT code, with the same PAW files. A threshold shift is the vacuum step of a blank, which is the same stack with a layer of HfO₂, less this stack's.", "check_against_measurements": "This method missed its check: for six elements, differences between mean shifts were 0.32 V off, where 0.25 was allowed and predicting no change gives 0.44. That supports a large change's direction, and not its size. The other quantities are unchecked. No measured shift was compared for Ba.", "limits": "There is no silicon channel, gate metal or fixed charge, and the layer was put at the interface by hand. The potentials have no explicit long-range electrostatics. PET-MAD's energies favour large dipoles more than r²SCAN's do, so it probably exaggerates differences between layers. The slab's free faces can set its gap. The melt's height is fixed by an assumed volume for each oxide, which the added thickness mostly repeats.", "note": "This is one small glass. Its step scatters from glass to glass by 0.6 to 1.2 V, depending on the layer, so only the mean of many is a prediction. A state's shares are as the DFT code divides it among the atoms, and another division would give other shares.", "zero_of_the_shifts": "The blank only adds HfO₂ to HfO₂, which should shift nothing, yet its vacuum step lies 0.26 ± 0.05 V from that of the stack with no layer, for an unknown cause. So the zero of these shifts is unsure by about that much, and those from the blank were mostly more negative than the measured ones.", "threshold_shift_of_all_cells_V": {"mean": -0.705, "standard_error": 0.079, "cells": 128, "mean_from_the_stack_with_no_layer": -0.441}, "r2SCAN": {"vacuum_step_hafnia_less_silica_eV": -2.618, "slab_gap_eV": 2.873, "highest_filled_state_shares": {"Si": 0.04, "O": 0.95, "Hf": 0.0, "Mg": 0.01, "Ba": 0.0}, "lowest_empty_state_shares": {"Si": 0.0, "O": 0.39, "Hf": 0.61, "Mg": 0.0, "Ba": 0.0}, "threshold_shift_V": 0.526, "largest_force_left_eV_per_angstrom": 0.082, "dopants": {"Ba": {"effective_coordination_number": 7.56, "oxygen_bond_angstrom": 2.827, "share_of_its_oxygens_on_Si": 0.64, "share_of_its_oxygens_on_Hf": 0.57}, "Mg": {"effective_coordination_number": 4.06, "oxygen_bond_angstrom": 2.001, "share_of_its_oxygens_on_Si": 0.55, "share_of_its_oxygens_on_Hf": 0.55}}, "Si_O_Si_bridges": 41, "oxygens_on_one_Si": 14, "O_O_bonds": 0}, "structure_from_the_learned_potentials": {"cell_angstrom": [10.5, 10.5, 28.0], "elements": "Si O Si Si Si O O O O Si O O Si O O O O O Si O O Si O O Si Si O Si O Si O O O O Si O O Si O Si O O O Si Si O Si Si Si O Si O O O Si O O O O O O O O Si O O O O O Si O O O Hf Hf Hf Hf Hf Hf O Hf O Hf O O O O O Hf Hf O O O O Hf O O O Hf O O O O O Hf O O O O Hf Hf Hf Hf O O O O O O O O Hf O Hf O O O Hf O O O O Hf O O O O Hf O Hf O O Hf O Mg Mg O O O Mg Mg Mg Ba O O Mg O O O Ba", "tags": "1111011000111011111000110010011000100100011110010011110001100100001101111212212111112121222112222111121212112122121122111121122111221122222212221111111111111111", "positions_angstrom": [[8.618, 8.884, 11.58], [7.477, 9.899, 12.19], [7.377, 6.863, 13.377], [2.651, 7.87, 9.152], [8.864, 7.868, 6.183], [7.665, 2.096, 11.789], [1.979, 7.662, 10.677], [5.533, 2.681, 6.52], [7.373, 4.471, 5.88], [2.384, 2.802, 8.736], [3.25, 8.471, 13.473], [8.818, 4.04, 10.195], [4.942, 5.419, 11.829], [10.433, 10.126, 8.411], [6.954, 8.119, 14.395], [8.87, 1.373, 9.606], [8.089, 8.499, 10.116], [3.225, 1.864, 9.683], [7.314, 7.709, 8.982], [9.747, 3.645, 5.232], [7.304, 3.575, 8.325], [9.928, 2.061, 5.612], [3.416, 9.274, 9.131], [9.08, 9.129, 16.129], [4.35, 5.27, 8.64], [6.373, 3.944, 7.031], [10.145, 2.68, 11.703], [0.784, 9.171, 7.399], [3.167, 4.187, 8.521], [1.889, 6.409, 11.741], [0.931, 5.225, 11.208], [6.188, 0.344, 5.502], [8.029, 0.079, 7.347], [1.421, 7.861, 8.085], [0.91, 3.591, 11.214], [2.064, 2.247, 7.273], [4.922, 0.519, 7.854], [7.045, 0.868, 12.631], [10.311, 8.581, 6.262], [8.949, 4.845, 6.013], [3.718, 6.763, 8.72], [1.279, 6.844, 13.19], [10.034, 9.542, 11.542], [8.332, 4.735, 8.829], [4.98, 9.84, 9.022], [1.906, 10.106, 6.716], [2.13, 1.106, 6.139], [8.84, 2.504, 10.754], [5.07, 1.144, 6.354], [5.334, 5.141, 7.372], [1.89, 8.047, 14.181], [8.534, 7.479, 12.446], [5.354, 10.451, 10.418], [7.491, 6.076, 9.244], [7.746, 10.481, 5.741], [3.649, 1.097, 5.556], [9.071, 6.394, 5.508], [5.044, 5.12, 10.203], [3.487, 3.45, 17.269], [9.815, 1.931, 7.241], [0.899, 1.515, 5.141], [0.886, 9.278, 14.111], [9.45, 4.824, 7.57], [9.256, 0.728, 8.18], [8.181, 7.773, 7.668], [7.981, 8.925, 5.302], [3.391, 5.92, 12.045], [7.497, 0.909, 14.251], [8.751, 1.072, 5.024], [1.781, 1.82, 13.401], [5.904, 8.474, 8.698], [1.066, 3.189, 9.655], [1.812, 6.261, 19.32], [7.064, 9.121, 22.547], [5.303, 7.094, 17.269], [8.814, 6.537, 21.448], [5.312, 1.286, 21.445], [4.821, 1.4, 14.633], [5.312, 6.535, 21.449], [5.679, 2.914, 15.575], [7.187, 4.896, 18.907], [8.938, 9.074, 18.863], [7.212, 9.837, 15.566], [5.312, 0.677, 19.21], [1.811, 10.416, 22.916], [1.766, 3.711, 19.165], [0.067, 5.129, 20.969], [3.468, 0.962, 17.237], [0.063, 9.124, 22.548], [1.812, 6.536, 21.452], [0.06, 10.378, 20.964], [5.206, 10.011, 15.174], [0.642, 3.89, 16.891], [3.561, 10.373, 20.961], [0.063, 3.872, 22.549], [7.064, 2.399, 21.158], [1.81, 2.722, 22.973], [5.346, 6.256, 19.223], [2.002, 7.423, 17.664], [2.344, 0.707, 12.367], [0.285, 0.945, 17.095], [8.814, 7.973, 22.975], [7.068, 0.829, 17.048], [5.312, 10.414, 22.918], [7.204, 10.379, 18.788], [0.064, 7.654, 21.157], [1.785, 1.065, 19.308], [5.426, 1.194, 12.756], [8.811, 10.415, 22.922], [3.44, 10.257, 18.766], [8.814, 1.286, 21.447], [3.563, 9.122, 22.546], [0.083, 4.927, 18.699], [1.813, 7.976, 22.976], [7.205, 6.131, 17.262], [2.01, 7.407, 15.656], [7.065, 10.372, 20.962], [3.562, 7.648, 21.16], [8.796, 6.337, 19.332], [0.023, 6.638, 17.426], [5.042, 6.442, 15.389], [8.714, 7.584, 17.553], [0.062, 2.406, 21.155], [10.464, 10.468, 18.838], [3.493, 6.018, 17.404], [7.064, 7.648, 21.158], [8.81, 5.164, 22.919], [3.662, 4.693, 18.881], [8.777, 1.069, 19.331], [1.518, 9.151, 18.541], [5.313, 2.722, 22.972], [3.559, 5.121, 20.966], [1.833, 2.385, 17.604], [6.732, 8.705, 17.463], [7.06, 5.122, 20.964], [3.562, 2.399, 21.158], [5.311, 5.163, 22.922], [3.561, 3.87, 22.549], [8.814, 2.723, 22.975], [1.81, 1.288, 21.444], [0.437, 1.592, 14.275], [5.313, 7.973, 22.972], [7.063, 3.87, 22.547], [1.813, 5.165, 22.928], [4.005, 1.06, 11.178], [5.193, 2.236, 17.507], [5.929, 6.679, 12.462], [2.97, 2.09, 14.531], [8.827, 3.91, 18.374], [1.276, 9.623, 12.133], [5.981, 4.725, 14.626], [4.979, 8.081, 14.089], [9.005, 3.055, 15.602], [5.106, 4.273, 12.943], [5.559, 3.7, 18.785], [0.066, 10.432, 15.35], [1.869, 3.247, 12.528], [3.912, 8.523, 17.861], [7.7, 5.504, 14.169], [2.767, 4.832, 14.918]]}, "structure_after_r2SCAN": {"cell_angstrom": [10.5, 10.5, 28.0], "elements": "Si O Si Si Si O O O O Si O O Si O O O O O Si O O Si O O Si Si O Si O Si O O O O Si O O Si O Si O O O Si Si O Si Si Si O Si O O O Si O O O O O O O O Si O O O O O Si O O O Hf Hf Hf Hf Hf Hf O Hf O Hf O O O O O Hf Hf O O O O Hf O O O Hf O O O O O Hf O O O O Hf Hf Hf Hf O O O O O O O O Hf O Hf O O O Hf O O O O Hf O O O O Hf O Hf O O Hf O Mg Mg O O O Mg Mg Mg Ba O O Mg O O O Ba", "tags": "1111011000111011111000110010011000100100011110010011110001100100001101111212212111112121222112222111121212112122121122111121122111221122222212221111111111111111", "positions_angstrom": [[8.656, 8.828, 11.518], [7.441, 9.724, 12.21], [7.548, 6.621, 13.147], [2.671, 7.89, 9.121], [8.864, 7.868, 6.183], [7.656, 2.025, 11.746], [1.972, 7.684, 10.638], [5.533, 2.681, 6.52], [7.373, 4.471, 5.88], [2.384, 2.802, 8.736], [3.521, 8.36, 13.157], [8.792, 4.046, 10.196], [5.016, 5.322, 11.673], [10.433, 10.126, 8.411], [7.203, 7.796, 14.262], [8.888, 1.37, 9.608], [8.127, 8.582, 10.031], [3.234, 1.892, 9.703], [7.318, 7.718, 8.972], [9.747, 3.645, 5.232], [7.304, 3.575, 8.325], [9.928, 2.061, 5.612], [3.44, 9.289, 9.169], [9.335, 8.927, 15.746], [4.35, 5.27, 8.64], [6.373, 3.944, 7.031], [10.124, 2.728, 11.698], [0.784, 9.171, 7.399], [3.167, 4.187, 8.521], [1.962, 6.364, 11.621], [0.964, 5.205, 11.123], [6.188, 0.344, 5.502], [8.029, 0.079, 7.347], [1.421, 7.861, 8.085], [0.91, 3.575, 11.152], [2.064, 2.247, 7.273], [4.922, 0.519, 7.854], [7.098, 0.76, 12.589], [10.311, 8.581, 6.262], [8.949, 4.845, 6.013], [3.718, 6.763, 8.72], [1.463, 6.752, 13.116], [10.03, 9.571, 11.584], [8.326, 4.746, 8.821], [5.013, 9.844, 9.01], [1.906, 10.106, 6.716], [2.13, 1.106, 6.139], [8.827, 2.51, 10.735], [5.07, 1.144, 6.354], [5.334, 5.141, 7.372], [2.187, 8.018, 13.935], [8.657, 7.322, 12.215], [5.459, 10.488, 10.37], [7.514, 6.097, 9.268], [7.746, 10.481, 5.741], [3.649, 1.097, 5.556], [9.071, 6.394, 5.508], [5.154, 5.043, 10.079], [3.857, 3.18, 16.963], [9.815, 1.931, 7.241], [0.899, 1.515, 5.141], [1.192, 9.242, 13.841], [9.45, 4.824, 7.57], [9.256, 0.728, 8.18], [8.181, 7.773, 7.668], [7.981, 8.925, 5.302], [3.473, 5.855, 11.817], [7.835, 0.782, 14.09], [8.751, 1.072, 5.024], [1.845, 1.758, 13.262], [5.892, 8.452, 8.697], [1.027, 3.144, 9.607], [2.108, 6.036, 18.969], [7.393, 8.894, 22.152], [5.62, 6.89, 16.9], [9.143, 6.31, 21.053], [5.641, 1.058, 21.05], [4.716, 1.102, 14.667], [5.641, 6.307, 21.054], [5.838, 2.592, 15.272], [7.526, 4.712, 18.509], [9.319, 8.873, 18.442], [7.445, 9.641, 15.234], [5.625, 0.503, 18.856], [2.14, 10.189, 22.521], [2.042, 3.504, 18.714], [0.396, 4.901, 20.574], [3.884, 0.679, 16.713], [0.392, 8.896, 22.153], [2.141, 6.308, 21.057], [0.389, 10.15, 20.569], [5.463, 9.708, 14.896], [0.953, 3.731, 16.446], [3.89, 10.145, 20.566], [0.392, 3.644, 22.155], [7.393, 2.171, 20.763], [2.14, 2.494, 22.578], [5.683, 6.053, 18.84], [2.34, 7.258, 17.374], [2.51, 0.673, 12.273], [0.637, 0.713, 16.71], [9.143, 7.745, 22.58], [7.313, 0.616, 16.754], [5.641, 10.186, 22.523], [7.547, 10.134, 18.435], [0.393, 7.427, 20.762], [2.161, 0.908, 18.871], [5.494, 1.062, 12.811], [9.14, 10.187, 22.527], [3.772, 10.081, 18.367], [9.143, 1.059, 21.052], [3.892, 8.894, 22.151], [0.401, 4.722, 18.272], [2.142, 7.748, 22.581], [7.521, 5.917, 16.848], [2.398, 7.433, 15.414], [7.394, 10.144, 20.567], [3.891, 7.42, 20.765], [9.107, 6.148, 18.938], [0.359, 6.46, 17.031], [5.272, 6.191, 15.064], [9.035, 7.384, 17.138], [0.392, 2.178, 20.76], [10.811, 10.287, 18.446], [3.785, 5.808, 17.071], [7.393, 7.421, 20.764], [9.139, 4.936, 22.524], [3.971, 4.458, 18.503], [9.111, 0.852, 18.95], [1.878, 8.976, 18.248], [5.642, 2.494, 22.577], [3.888, 4.893, 20.571], [2.13, 2.216, 17.097], [7.056, 8.484, 17.172], [7.39, 4.895, 20.569], [3.891, 2.171, 20.763], [5.64, 4.936, 22.527], [3.891, 3.643, 22.154], [9.144, 2.495, 22.58], [2.139, 1.06, 21.049], [0.444, 1.456, 13.975], [5.642, 7.746, 22.577], [7.392, 3.642, 22.152], [2.142, 4.937, 22.534], [4.155, 1.127, 11.141], [5.649, 1.993, 17.244], [6.063, 6.526, 12.277], [2.9, 2.021, 14.529], [9.151, 3.712, 17.99], [1.374, 9.626, 11.86], [6.128, 4.426, 14.342], [5.232, 7.917, 13.789], [9.194, 3.021, 15.029], [5.104, 4.136, 12.737], [5.91, 3.511, 18.443], [0.16, 10.288, 14.992], [1.91, 3.206, 12.43], [4.26, 8.315, 17.585], [7.866, 5.184, 13.8], [2.963, 4.794, 14.6]]}, "run_times": ["melt and quench of 2 cells with the learned potential PET-MAD, 64 runs (160 atoms): 1,922 to 4,741 s each on 4 vCPUs (AMD EPYC, Intel Xeon).", "r²SCAN relaxation, 128 runs (160 atoms): 96 to 1,049 s each on 16 vCPUs (AMD EPYC, Intel Xeon).", "HSE06 single point, 4 runs (160 atoms): 416 to 700 s each on 16 vCPUs (AMD EPYC, Intel Xeon)."]}